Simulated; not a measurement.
{"molecule": "Mo(CO)4(SMe2)", "what": "The cross section and rate for the ionisation of tetracarbonyl(dimethyl sulfide)molybdenum by electrons, with its polarisability, in the gas", "formula": "C6H6MoO4S", "ligands": {"CO": "carbonyl", "SMe2": "dimethyl sulfide"}, "about": "Each species is calculated as one molecule in vacuum, in its lowest form found. Molecules are chosen to fill series, and some have never been made.", "series": ["The ions of M(CO)4(SMe2), in the gas", "The ions of Mo(CO)4L (L neutral), in the gas"], "method": {"structure": "The lowest form found of the neutral, a singlet, from starts that the learned potential OrbMol-v2 proposed. It was relaxed in ωB97X-D3(BJ), in PySCF.", "cross_section": "The binary-encounter-Bethe (BEB) model of Kim and Rudd (Phys. Rev. A 50, 3954), a formula with no fitted constant, on the binding and kinetic energies of Hartree–Fock orbitals from PySCF 2.15.1. Those are in def2-TZVP. The level with the largest share (100%) of the orbital that ωB97X-D3(BJ)'s ion lacks is moved to ωB97M-V's vertical ionisation energy, as is any that lies above that, and the others keep Hartree–Fock's energies, which are often too deep. The rates depend strongly on those levels, so they're rougher than the peak. It's the total over all the ions that a collision gives, but leaves out excitation followed by autoionisation. Orbitals of like energies are listed together. Atoms beyond Ne have that basis uncontracted, and SBKJC core potentials, after Huo and Kim (Chem. Phys. Lett. 319, 576). Ionisation from those cores is left out.", "on_G₀W₀'s_levels": "The same sum, on ωB97X-D3(BJ)'s orbitals in that basis, with their binding energies from PySCF's G₀W₀ (density-fitted, by analytic continuation), and with no level moved. Each estimates a band of the photoelectron spectrum, without spin–orbit coupling, though beyond about 20 eV a real band often breaks up into satellites. Levels that DFT puts deeper than 40 eV only keep DFT's energies, and are marked so. A level's make-up is Löwdin's, in the free atoms' orbitals.", "dipole_and_polarisability": "ωB97M-V without its VV10 term, in PySCF, with all electrons in x2c-TZVPPall and diffuse functions. The polarisability is the electronic part alone, from the dipole in small static fields."}, "checks_against_measurements": ["On 1 measured peak cross section of a transition metal's compound, BEB on Hartree–Fock's levels is off by 0.30 Å² (2.0%), but that is too few to judge. BEB on G₀W₀'s levels is off by 9.7%.", "The rates, and the cross sections away from the peak, aren't checked.", "On 23 measured first photoelectron bands of transition metals' compounds (mostly closed shells), G₀W₀ is off by a mean of 0.25 eV (2.6%) and at most 0.7 eV, which passes the limit of 5% that was set beforehand. Their deeper levels aren't checked.", "On 16 measured polarisabilities (of hydrides, halides, three metallocenes and OsO4), ωB97M-V is off by a mean of 0.31 Å³ (3.6%), which passes the limit of 6% that was set beforehand, as do its trends. It had no case like this one, so this counts as unchecked."], "vertical_ionisation_energy_eV": {"ωB97M-V": 7.35, "PBE0-D3(BJ)": 7.58, "r²SCAN-D4": 7.66, "B2GP-PLYP-D3(BJ)": 7.74}, "Hartree–Fock_orbitals_[binding_eV,kinetic_eV,electrons]": [[8.1, 45.2, 2, "moved to the ionisation energy"], [8.2, 44.4, 2], [8.4, 44.6, 2], [11.0, 24.2, 2], [13.6, 26.7, 2], [14.6, 29.3, 2], [15.4, 51.7, 2], [15.9, 53.1, 2], [16.2, 42.5, 4], [16.3, 50.8, 4], [16.6, 39.1, 4], [16.6, 50.5, 2], [17.0, 45.0, 2], [17.3, 49.0, 6], [17.5, 28.8, 2], [17.5, 33.1, 2], [18.2, 43.7, 2], [20.9, 68.0, 4], [21.5, 70.5, 2], [21.9, 63.4, 2], [23.2, 25.7, 2], [26.8, 34.0, 2], [30.3, 21.9, 2], [39.7, 76.7, 4], [40.7, 77.3, 4], [49.5, 49.0, 6], [80.5, 32.5, 2], [308.4, 436.1, 12], [561.3, 794.4, 8]], "BEB_cross_section_Å²": {"8 eV": 0.139, "10 eV": 1.17, "12 eV": 2.34, "15 eV": 4.09, "20 eV": 8.28, "30 eV": 15.9, "50 eV": 22.7, "70 eV": 24.6, "100 eV": 24.5, "200 eV": 20.1, "500 eV": 12.2, "1000 eV": 7.46}, "its_peak": {"eV": 82, "Å²": 24.8}, "BEB_rate_coefficient_for_Maxwellian_electrons_m³_per_s": {"kT = 2 eV": {"value": 1.3e-15, "with_the_methods'_highest_and_lowest_ionisation_energies": [1.1e-15, 1.3e-15]}, "kT = 3 eV": {"value": 7e-15, "with_the_methods'_highest_and_lowest_ionisation_energies": [6.5e-15, 7e-15]}, "kT = 5 eV": {"value": 3.5e-14, "with_the_methods'_highest_and_lowest_ionisation_energies": [3.4e-14, 3.5e-14]}, "kT = 10 eV": {"value": 1.7e-13, "with_the_methods'_highest_and_lowest_ionisation_energies": [1.6e-13, 1.7e-13]}}, "on_G₀W₀'s_levels": {"G₀W₀_levels_[binding_eV,kinetic_eV,electrons,make-up]": [[7.4, 47.9, 2, "64% Mo 4d, 20% O 2p"], [7.6, 47.3, 4, "65% Mo 4d, 22% O 2p"], [10.3, 25.4, 2, "76% S 3p"], [12.7, 28.5, 2, "46% S 3p, 24% C 2p"], [13.2, 52.5, 2, "38% C 2s, 27% C 2p"], [13.8, 30.5, 2, "54% C 2p, 23% H 1s"], [13.8, 54.1, 2, "35% O 2p, 21% C 2p"], [14.2, 51.8, 4, "44% O 2p, 27% C 2p"], [14.4, 52.4, 2, "63% O 2p, 31% C 2p"], [14.7, 50.6, 2, "60% O 2p, 33% C 2p"], [14.8, 43.9, 2, "41% C 2p, 40% O 2p"], [15.0, 38.9, 2, "48% C 2p, 28% O 2p"], [15.3, 35.5, 2, "47% C 2p, 21% O 2p"], [15.3, 50.3, 8, "52% O 2p, 31% C 2p"], [15.7, 42.1, 2, "42% O 2p, 39% C 2p"], [16.2, 24.9, 2, "55% C 2p, 27% H 1s"], [16.3, 31.8, 2, "45% C 2p"], [17.7, 67.8, 4, "49% O 2p, 21% C 2s"], [18.3, 70.8, 2, "57% O 2p, 21% O 2s"], [18.6, 60.9, 2, "37% O 2p, 26% C 2s"], [20.6, 26.7, 2, "28% S 3s, 24% H 1s"], [23.7, 34.9, 2, "52% C 2s, 34% H 1s"], [26.0, 21.5, 2, "38% S 3s, 31% C 2s"], [33.3, 77.9, 4, "58% O 2s"], [34.1, 78.5, 4, "58% O 2s"], [44.2, 49.2, 6, "96% Mo 4p", "DFT's"], [71.1, 32.9, 2, "93% Mo 4s", "DFT's"], [281.9, 435.4, 12, "99% C 1s", "DFT's"], [524.6, 793.7, 8, "100% O 1s", "DFT's"]], "BEB_cross_section_Å²": {"8 eV": 0.259, "10 eV": 1.47, "12 eV": 2.82, "15 eV": 5.04, "20 eV": 11.0, "30 eV": 19.8, "50 eV": 27.1, "70 eV": 29.0, "100 eV": 28.5, "200 eV": 23.1, "500 eV": 13.8, "1000 eV": 8.46}, "its_peak": {"eV": 78, "Å²": 29.1}, "BEB_rate_coefficient_for_Maxwellian_electrons_m³_per_s": {"kT = 2 eV": 1.6e-15, "kT = 3 eV": 8.9e-15, "kT = 5 eV": 4.5e-14, "kT = 10 eV": 2.1e-13}, "agreement": "Its first level, at 7.37 eV, is within 1% of ωB97M-V's vertical ionisation energy. Its peak is 17% above that on Hartree–Fock's levels, and its rate at kT = 3 eV is 28% above theirs."}, "in_ωB97M-V": {"dipole_moment_D": 6.02, "mean_polarisability_Å³": 23.3}, "atoms_in_ωB97X-D3(BJ)_Å": "Mo 0.000 0.000 0.000; C -1.156 1.524 -0.158; O -1.864 2.440 -0.209; C 0.484 0.174 -1.919; O 0.749 0.297 -3.032; C -1.586 -1.152 -0.575; O -2.513 -1.717 -0.940; C 1.511 1.307 0.426; O 2.304 2.110 0.617; C -2.153 -0.680 2.699; S -0.390 -0.496 2.413; C -0.078 0.986 3.377; H -2.347 -0.810 3.773; H -2.480 -1.578 2.159; H -2.692 0.195 2.312; H -0.659 1.828 2.975; H 0.993 1.212 3.293; H -0.332 0.808 4.431", "run_times": ["ωB97X-D3(BJ) relaxations of a neutral species, with its vibrations, and its single points in four functionals and with spin–orbit coupling, and its ions at that structure, its Hartree–Fock orbitals and its dipole in small fields, in PySCF (18 atoms): 1,721 s on 16 vCPUs (AMD EPYC).", "ωB97X-D3(BJ) single points of a neutral and its cation, with the neutral's Hartree–Fock orbitals and G0W0 levels, in PySCF (18 atoms): 473 s on 16 vCPUs (Intel Xeon)."]}